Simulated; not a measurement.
{"formula": "Nb3ZnC", "space_group": "Cmcm", "property": "orbital make-up of the electronic states", "method": {"name": "r²SCAN, with Löwdin's projections of the states", "program": "our DFT code", "known_error": "In our tests on 61 crystals, our DFT code and VASP agreed within 0.05 eV on a centre and 1 point on a share nine times in ten, but another choice of orbitals often changes a share by 10 to 60% of itself, and typically moves a centre by 0.1 eV, or by 0.3 for an early metal's d and 0.7 for a metal's p."}, "notes": ["Our DFT code projects the states on free atoms' orbitals, made orthogonal by Löwdin's method, and our own script averages over energy, so counts and shares are approximate.", "A shell's centre is the mean energy of the middle 80% of its filled states, over all its element's atoms, and its marks are the means around their 10% and 90% points. Its count includes its share of the bonds, so a formally empty shell has one too.", "In our tests against measurement (in arXiv:1505.05245 and arXiv:2007.11150), r²SCAN put the d states of Zn and Cd 1.6 to 3.2 eV too high.", "Energies are from the Fermi level, and states are counted down to −17 eV. A shell may have gaps between its marks, so its centre is a mean and needn't be a level. Weight in a distant band can pull a mark far out, and the centre too.", "Densities of states are of both spins, and are converged to about 5%, except beside narrow peaks and in dips. Those at the Fermi level are averaged over about 0.1 eV, so beside a steep edge they take in its tail.", "The rest of the states lies in shells that aren't named, such as most elements' outer s, or in no orbital, as between the atoms. Most metals' empty p shells aren't projected on, so their neighbours' counts and shares take in part of that weight."], "values": {"filled_shells": {"Nb 4d": {"electrons_per_atom": 4.3, "centre_eV": -2.34, "lower_mark_eV": -6.1, "upper_mark_eV": -0.4}, "Zn 3d": {"electrons_per_atom": 9.9, "centre_eV": -7.13, "lower_mark_eV": -7.2, "upper_mark_eV": -7.0}, "C 2p": {"electrons_per_atom": 3.2, "centre_eV": -4.17, "lower_mark_eV": -5.5, "upper_mark_eV": -2.3}}, "states_at_the_fermi_level_per_eV_per_atom": 0.59, "mean_states_per_eV_per_atom_in_ranges_from_the_fermi_level": {"−1.5 to 0 eV": 0.71, "−0.3 to 0 eV": 0.69, "0 to 0.3 eV": 0.49, "0 to 1.5 eV": 0.47}, "shares_at_the_fermi_level_percent": {"Nb 4d": 89, "C 2p": 2, "Zn 3d": 1, "the rest": 8}, "states_at_the_fermi_level_per_eV_per_atom_of_its_element": {"Nb 4d": 0.87, "Zn 3d": 0.035, "C 2p": 0.047}}, "structure": {"cell": {"a": 3.242, "b": 10.77, "c": 8.491}, "sites": [["Nb", "4c", 0, 0.0502, 0.25], ["Nb", "8f", 0, 0.3693, 0.0483], ["Zn", "4c", 0, 0.7461, 0.25], ["C", "4a", 0, 0, 0]], "relaxed_in": "r²SCAN", "starting_structure": "a calculated one, made by putting other elements into a structure from the Materials Project or the Crystallography Open Database and relaxing it with the learned potential PET-OMat"}, "ground_state": {"method": "r²SCAN", "program": "our DFT code", "energy_above_hull_meV_per_atom": 31, "magnetic_order": "none"}, "notes_on_the_results": {"notes": ["Within 1.5 eV of the Fermi level the density of states, per eV and atom and averaged over about 0.1 eV, is highest (1.03) at the lower end of that range. Within 1.5 eV of the Fermi level it is lowest (0.39) at +0.55 eV."]}, "run_times": {"this_property": ["Our DFT code, r²SCAN single point with density of states (10 atoms, 605 k-points, 3,528-point k-mesh for the density of states): 31 s on 16 vCPUs (AMD EPYC)."]}}